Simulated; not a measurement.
{"formula": "Rh2PtGe", "space_group": "Cmcm", "property": "magnetic ground state among collinear orders", "method": {"name": "r²SCAN", "program": "dft", "known_error": "On metals with no moment on V to Ni or in an f shell in our tests, it told rightly whether a magnet has a net moment or is an antiferromagnet in 4 of 7, gave moments to 7 of 18 that have no magnetic order, and made weak magnets' moments several times too large. Its competing phases and elements may have used any of our builds. Put on one zero, their energies agreed within 0.13 meV per atom in nine of ten, but about one magnetic run in fifty ended in another state."}, "notes": ["The moments are spins alone, and a site's is that within a sphere whose radius is about 0.4 of its atom's shortest bond.", "The values with spin–orbit coupling rest on a further run, with no atom moved and the spins started along c. All the others leave it out.", "The magnetic orders were compared without spin–orbit coupling, which is strong on Rh, and can change which is lowest."], "caution": "Some of these results are doubtful; see the notes after them.", "structure": {"cell": {"a": 2.862, "b": 10.93, "c": 7.364}, "sites": [["Rh", "8f", 0, 0.1352, 0.0525], ["Pt", "4c", 0, 0.4682, 0.25], ["Ge", "4c", 0, 0.7664, 0.25]], "relaxed_in": "r²SCAN", "starting_structure": "a calculated one from the Alexandria database"}, "values": {"magnetic_order": "ferromagnetic", "kind_of_order_is_decided_in_this_method": true, "net_moment_μB_per_formula_unit": 0.86, "magnetisation_T": 0.17, "site_moments_μB": {"Rh": 0.35, "Pt": 0.19}, "spin_polarisation_at_fermi_level_percent": -20, "with_spin_orbit": {"sizes_of_spin_moments_μB": {"Rh": 0.29, "Pt": 0.16}, "net_spin_moment_μB_per_formula_unit": 0.72}, "without_it_on_the_same_k_points": {"sizes_of_spin_moments_μB": {"Rh": 0.37, "Pt": 0.2}, "net_spin_moment_μB_per_formula_unit": 0.91}, "list_of_orders": [{"order": "parallel spins", "energy_meV_per_magnetic_atom": 0}, {"order": "no moments", "energy_meV_per_magnetic_atom": 3.5}]}, "ground_state": {"method": "r²SCAN", "program": "dft", "energy_above_hull_meV_per_atom": 98}, "notes_on_the_results": {"notes": ["By their coarse meshes of k-points, the list's energies can be several meV off.", "The polarisation is averaged over about 0.1 eV, and is negative since it favours the minority spin.", "DFT often gives a metal weak moments that the real one lacks, so this one's may not be real.", "This is the lowest state found from 23 collinear starts. The list's distances and energies, per Rh or Pt atom, are from rougher runs with fewer k-points, on the structure relaxed from parallel spins. With the two compared states relaxed and with the full k-points, the best other state lies 5.1 meV per Rh or Pt atom higher."]}}